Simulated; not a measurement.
{"formula": "ZnP3O9", "space_group": "Cc", "property": "plasma frequency and Fermi velocity", "method": {"name": "r²SCAN", "program": "The DFT code and BoltzTraP2 26.3.1", "known_error": "In our tests on 28 metals, its plasma frequencies missed the measured ones by 13% in the median and were mostly too high, most of all in the magnets Fe and FeSn, at 1.7 and 2.6 times the measured."}, "notes": ["BoltzTraP2 interpolated the bands from 1378 irreducible k-points. The sums over the Fermi surface are at 300 K, without spin–orbit coupling. The plasma frequency is Drude's, unscreened. All electrons are taken to have one mean free path λ, which isn't calculated. Correlations that make electrons heavier are left out.", "These are the figures of the magnetic order that is given, and can change much with that order.", "The remaining notes are on the crystal's structure and ground state.", "r²SCAN can give a metal moments that are too large, or that the real one lacks, and can choose the wrong order."], "caution": "The crystal's structure or ground state is in some doubt; see the notes after the results.", "structure": {"cell": {"a": 13.198, "b": 6.543, "c": 9.442, "beta": 127.51}, "sites": [["Zn", "4a", 0, 0.2331, 0], ["P", "4a", 0.1394, 0.4147, 0.825], ["P", "4a", 0.2567, 0.0624, 0.7701], ["P", "4a", 0.3579, 0.3951, 0.6727], ["O", "4a", 0.0363, 0.3422, 0.8331], ["O", "4a", 0.096, 0.4877, 0.1527], ["O", "4a", 0.1347, 0.0073, 0.1012], ["O", "4a", 0.2273, 0.4248, 0.4787], ["O", "4a", 0.2359, 0.2346, 0.8709], ["O", "4a", 0.3379, 0.1748, 0.7206], ["O", "4a", 0.3402, 0.0935, 0.4083], ["O", "4a", 0.3644, 0.4504, 0.2943], ["O", "4a", 0.4698, 0.3875, 0.6708]], "relaxed_in": "r²SCAN", "starting_structure": "a calculated one from the Alexandria database"}, "values": {"plasma_frequency_eV": 0.59, "rms_fermi_velocity_1e5_m_per_s": 0.8, "resistivity_times_mean_free_path_1e-16_ohm_m2": 127, "lowest_plasma_frequency_eV": 0.4, "highest_plasma_frequency_eV": 0.82, "resistivity_times_mean_free_path_along_best_axis_1e-16_ohm_m2": 75.9, "resistivity_times_mean_free_path_along_worst_axis_1e-16_ohm_m2": 213, "spin_polarisation_of_current_percent": -100}, "ground_state": {"method": "r²SCAN", "program": "dft", "energy_above_hull_meV_per_atom": 98, "magnetic_order": "ferromagnetic"}, "notes_on_the_results": {"notes": ["The plasma frequency is 0.82 eV along [10−1], 0.47 at 20° from the normal to the ab plane and 0.40 along b, with a root mean square of 0.59.", "The resistivity times λ is 75.9 × 10⁻¹⁶ Ω m² at 19° from a, 173 at 19° from the normal to the ab plane and 213 along b, with a harmonic mean of 127.", "The mean plasma frequency is 0.00 eV for the majority spin and 0.59 eV for the minority spin, which add in squares. In these sums the two spins have 0.00 and 0.26 states per eV and atom. With one relaxation time, the current's spin polarisation is 100%, in favour of the minority spin.", "The remaining notes are on the crystal's structure and ground state.", "The ground state's Fermi level lies about 0.3 eV below a gap of about 5.8 eV, with 2 holes between them for every 26 atoms. The crystal's carriers and moments are those of holes in its anions' p bands. A functional without exact exchange spreads such holes too far, and so can a hybrid on the same symmetric structure. A real crystal would probably trap them, on single anions or in bonds between two, and not be a magnetic metal."]}, "run_times": {"this_property": ["r²SCAN single point with band energies, 11 runs (26 atoms, 288 k-points, spin-polarised): from 70 s (bands at 72 k-points) to 2.9 min (bands at 320 k-points) on 16 vCPUs (AMD EPYC), summing to 22 min.", "BoltzTraP2, band interpolation and Boltzmann transport, 4 runs (26 atoms, 10 bands): from 4 s (72 irreducible k-points) to 7 s (1,378 irreducible k-points) on 4 vCPUs (AMD EPYC), summing to 20 s.", "Together these used 6.0 vCPU-hours."]}}